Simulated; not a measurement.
{"material": "amorphous Si₆₃La₂₄Ca₁₃ oxide", "family": "silicate glasses and oxynitrides", "design": {"base": "Si", "second": "Ca", "second_percent": 13, "third": "La", "third_percent": 24, "fourth": null, "fourth_percent": 0, "nitrogen": 0}, "nominal_atomic_percent": {"Ca": 4.73, "La": 8.73, "O": 63.64, "Si": 22.91}, "method": "One cell of this glass, which learned potentials quenched from the melt and DFT then relaxed. One cell's values scatter about the glass's. Springs kept the hot anions from pairing. So fast a quench leaves more disorder than a real glass has, and the composition may really crystallise or unmix. VASP then calculated the cells in r²SCAN+rVV10 at one k-point, without spin. A cell counts as relaxed if no force is over 0.15 eV/Å. A learned potential proposes how the ions follow a strain or a field, and directions in which it slides are pinned. That can leave one cell's modulus a fifth too high. The moduli are Voigt's averages, an upper bound. Neighbours are counted within 1.32 times the cation's usual distance to its three nearest anions, and their means are over the cations. The mean bond length averages each kind of bond's median. The formation energy is from the elements' crystals and molecules, whose runs had their own cutoff and k-meshes, with no correction. The electrons' responses are plain r²SCAN's. The spectrum is of independent electrons on a finer mesh, with the empty bands raised by HSE06's shift. Tauc's line is fitted where α is 30,000 to 200,000 per cm, and no gap is given where it ends well below the cells' lowest transitions. The index is at 633 nm, from ε∞ in a finite field, with that spectrum's dispersion.", "check_against_measurements": {"summary": "Against measurements on dense films and bulk glasses of oxides and oxynitrides, this method's mean error, and its root-mean-square error in a change, were: density 1% low and 5% (45 cases); Young's modulus 18% low and 21% (29 cases); index 1% high and 3% (34 cases); dielectric constant κ 3% low and 37% (76 cases); Tauc gap 13% low and 23% (31 cases, and 1 with no value). Over amorphous materials of all sorts, they were 1% high and 2% for 50 bond lengths, and 1% high and 13% for 53 coordination numbers. No formation energy or thermal conductivity was compared.", "properties": {"density": {"bar": "met", "least_change_taken_as_resolved": "12%"}, "Young's modulus": {"bar": "missed, with an error in a change of 21% (23% among films), against a bar of 11% and 64% for predicting no change", "least_change_taken_as_resolved": "26%"}, "refractive index": {"bar": "missed, with an error in a change of 4.1% among films, against a bar of 3.5% and 19% for predicting no change", "least_change_taken_as_resolved": "7%"}, "dielectric constant κ": {"bar": "missed, with an error in a change of 37% (45% among films), against a bar of 15% and 90% for predicting no change", "least_change_taken_as_resolved": "57%"}, "Tauc gap": {"bar": "missed, with an error in a change of 23%, against a bar of 9% and 39% for predicting no change", "least_change_taken_as_resolved": "26%"}, "mean bond length": {"bar": "missed, with an error in a change of 2.7% among films, against a bar of 2% and 22% for predicting no change", "least_change_taken_as_resolved": "4%"}, "mean coordination number": {"bar": "missed, with an error in a change of 13% (15% among films), against a bar of 10% and 69% for predicting no change", "least_change_taken_as_resolved": "17%"}}}, "atoms_in_the_cell": {"Ca": 5, "La": 8, "O": 63, "Si": 23}, "density_g_per_cm3": 3.591, "youngs_modulus_gpa": 75.422, "mean_coordination": 5.111, "mean_bond_length_angstrom": 2.05, "formation_energy_ev_per_atom": -3.22, "bulk_modulus_gpa": 48.69, "shear_modulus_gpa": 30.367, "failures": [], "structure_from_the_learned_potential": {"cubic_cell_side_angstrom": 11.182, "positions_angstrom": {"Ca": [[8.816, 8.673, 9.737], [9.851, 2.624, 9.951], [2.665, 7.734, 0.472], [1.644, 4.374, 11.147], [2.967, 6.454, 7.866]], "La": [[3.283, 3.127, 5.988], [6.138, 4.322, 8.099], [8.788, 0.331, 4.634], [9.865, 6.293, 6.908], [3.485, 1.97, 2.072], [2.149, 10.2, 8.359], [6.063, 10.297, 1.144], [6.716, 0.664, 8.682]], "O": [[10.454, 7.204, 10.949], [5.47, 1.395, 0.933], [3.463, 5.607, 0.826], [3.699, 8.496, 8.904], [8.269, 8.255, 4.972], [4.672, 8.696, 0.181], [8.33, 5.878, 0.432], [9.39, 2.865, 5.571], [4.379, 10.948, 2.854], [7.772, 2.656, 0.796], [11.156, 10.431, 8.624], [8.548, 10.402, 8.327], [10.119, 10.578, 6.127], [7.938, 1.228, 6.579], [7.89, 0.305, 10.878], [6.013, 0.405, 4.949], [6.342, 8.692, 9.193], [6.304, 8.56, 6.599], [8.012, 2.827, 8.453], [3.44, 7.619, 4.405], [1.179, 8.344, 1.961], [7.982, 7.045, 8.103], [10.5, 4.518, 10.747], [6.009, 6.459, 1.506], [1.289, 8.829, 10.163], [1.587, 6.293, 9.892], [10.749, 7.564, 8.477], [5.986, 2.951, 10.009], [4.951, 10.73, 9.809], [7.944, 0.343, 2.344], [10.734, 1.822, 3.573], [0.57, 10.979, 2.299], [3.003, 2.624, 10.627], [3.038, 1.406, 8.066], [4.354, 5.367, 3.237], [3.91, 5.403, 5.825], [5.573, 2.54, 6.545], [7.183, 2.737, 4.325], [1.203, 3.154, 8.795], [10.606, 5.612, 1.873], [5.392, 3.881, 1.338], [3.66, 3.949, 8.315], [10.098, 1.404, 7.897], [9.998, 1.372, 0.983], [2.181, 8.446, 6.642], [5.382, 6.481, 8.045], [0.741, 2.772, 6.129], [8.865, 4.547, 3.594], [6.057, 9.295, 4.014], [7.549, 8.457, 0.495], [0.98, 5.234, 7.045], [5.943, 6.777, 4.701], [7.785, 4.827, 6.079], [10.232, 6.685, 4.28], [1.461, 9.49, 4.307], [4.617, 2.421, 4.156], [1.173, 2.309, 1.442], [10.063, 3.881, 7.72], [0.239, 4.377, 4.093], [10.165, 9.196, 3.348], [2.042, 2.449, 4.028], [3.81, 10.061, 5.328], [8.301, 7.278, 2.625]], "Si": [[0.495, 7.485, 9.81], [7.488, 7.042, 1.216], [8.993, 2.411, 7.188], [4.955, 10.514, 4.277], [0.622, 9.44, 2.908], [4.794, 5.377, 1.662], [4.848, 9.11, 9.809], [2.664, 8.844, 5.182], [6.152, 2.76, 0.398], [9.964, 10.916, 7.697], [6.481, 7.632, 7.956], [4.374, 6.281, 4.574], [5.897, 2.046, 5.04], [8.365, 1.128, 1.012], [0.557, 2.821, 4.467], [9.954, 5.766, 0.364], [0.087, 1.323, 2.036], [2.872, 2.686, 9.04], [8.228, 3.842, 4.91], [0.485, 3.776, 7.457], [9.272, 7.909, 3.72], [10.291, 5.276, 3.396], [6.619, 8.18, 5.07]]}}, "structure_relaxed_by_dft": {"cubic_cell_side_angstrom": 11.11, "positions_angstrom": {"Ca": [[8.875, 8.98, 9.79], [9.818, 2.587, 9.879], [2.762, 7.71, 0.393], [1.644, 4.329, 0.023], [2.932, 6.384, 7.863]], "La": [[3.195, 3.079, 5.936], [6.01, 4.315, 8.036], [8.762, 0.316, 4.657], [9.816, 6.395, 6.902], [3.413, 1.762, 2.069], [2.02, 10.11, 8.305], [6.161, 10.056, 1.365], [6.533, 0.693, 8.492]], "O": [[10.3, 7.17, 10.84], [5.433, 1.205, 0.895], [3.471, 5.536, 0.85], [3.55, 8.301, 8.988], [8.315, 8.21, 4.96], [4.553, 9.112, 0.12], [8.28, 5.703, 0.503], [9.343, 2.885, 5.469], [4.337, 10.775, 2.901], [7.716, 2.494, 0.668], [10.911, 10.491, 8.806], [8.404, 10.43, 8.121], [10.222, 10.603, 6.136], [7.832, 1.358, 6.489], [7.872, 0.044, 10.846], [6.02, 0.371, 4.951], [6.226, 8.893, 9.117], [6.303, 8.509, 6.56], [7.916, 2.88, 8.417], [3.49, 7.49, 4.405], [1.249, 8.248, 1.915], [8.039, 7.232, 8.175], [10.46, 4.476, 10.644], [5.962, 6.372, 1.527], [1.223, 8.848, 10.209], [1.566, 6.283, 9.919], [10.832, 7.632, 8.387], [5.845, 2.793, 9.895], [4.473, 10.755, 9.101], [7.981, 0.316, 2.374], [10.597, 1.746, 3.518], [0.718, 10.921, 2.241], [2.905, 2.49, 10.534], [2.795, 1.46, 7.859], [4.388, 5.212, 3.28], [4.048, 5.323, 5.894], [5.475, 2.479, 6.526], [7.078, 2.778, 4.259], [1.092, 3.19, 8.775], [10.612, 5.587, 1.828], [5.37, 3.742, 1.317], [3.563, 3.931, 8.297], [9.996, 1.508, 7.816], [9.975, 1.27, 0.906], [2.157, 8.325, 6.609], [5.457, 6.52, 8.152], [0.687, 2.76, 6.107], [8.808, 4.578, 3.53], [6.089, 9.207, 3.987], [7.463, 8.282, 0.402], [0.989, 5.235, 6.975], [6.014, 6.689, 4.654], [7.714, 4.79, 6.054], [10.249, 6.647, 4.226], [1.557, 9.412, 4.253], [4.542, 2.305, 4.127], [1.138, 2.368, 1.462], [9.938, 3.963, 7.622], [0.272, 4.286, 4.01], [10.185, 9.164, 3.302], [1.965, 2.258, 4.036], [3.859, 9.91, 5.393], [8.27, 7.295, 2.593]], "Si": [[0.489, 7.484, 9.806], [7.455, 6.913, 1.205], [8.889, 2.533, 7.122], [4.956, 10.395, 4.319], [0.722, 9.372, 2.852], [4.785, 5.237, 1.69], [4.676, 9.238, 9.617], [2.7, 8.716, 5.17], [6.072, 2.596, 0.351], [9.883, 10.956, 7.679], [6.51, 7.715, 8.005], [4.447, 6.166, 4.593], [5.851, 2.018, 5.013], [8.349, 0.997, 0.961], [0.491, 2.728, 4.45], [9.901, 5.707, 0.342], [0.099, 1.298, 1.997], [2.74, 2.65, 8.957], [8.157, 3.856, 4.834], [0.434, 3.801, 7.401], [9.292, 7.872, 3.674], [10.279, 5.235, 3.347], [6.662, 8.095, 5.054]]}}, "run_times": ["melt and quench on the learned potential PET-MAD-S 1.6 (with VASP's single points, to correct its pressure), 6 runs (96 to 102 atoms): 5,583 to 9,112 s each on 4 vCPUs (AMD EPYC).", "r²SCAN+rVV10 relaxation in VASP, 6 runs (96 to 102 atoms): 412 to 2,163 s each on 16 vCPUs (AMD EPYC, Intel Xeon).", "r²SCAN response to a field in VASP, 4 runs (96 to 102 atoms): 1,036 to 2,824 s each on 16 vCPUs (AMD EPYC, Intel Xeon).", "r²SCAN response to a field in VASP (again, by damped steps, as the Born charges had missed their sum rule) (99 atoms): 1,205 s on 16 vCPUs (Intel Xeon).", "r²SCAN+rVV10 force constants in VASP, 4 runs (96 to 102 atoms): 919 to 1,194 s each on 16 vCPUs (AMD EPYC, Intel Xeon).", "r²SCAN+rVV10 elastic constants in VASP, 6 runs (96 to 102 atoms): 614 to 2,864 s each on 16 vCPUs (AMD EPYC, Intel Xeon).", "HSE06 levels in VASP, 4 runs (96 to 102 atoms): 157 to 289 s each on 16 vCPUs (AMD EPYC, Intel Xeon).", "r²SCAN optical spectrum in VASP, 4 runs (96 to 102 atoms): 946 to 1,802 s each on 16 vCPUs (AMD EPYC)."]}